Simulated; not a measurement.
{"formula": "WPd14Cu", "space_group": "P4/mmm", "property": "orbital make-up of the electronic states", "method": {"name": "r²SCAN, with Löwdin's projections of the states", "program": "our DFT code", "known_error": "In our tests on 61 crystals, our DFT code and VASP agreed within 0.05 eV on a centre and 1 point on a share nine times in ten, but another choice of orbitals often changes a share by 10 to 60% of itself, and typically moves a centre by 0.1 eV, or by 0.3 for an early metal's d and 0.7 for a metal's p."}, "notes": ["Our DFT code projects the states on free atoms' orbitals, made orthogonal by Löwdin's method, and our own script averages over energy, so counts and shares are approximate.", "A shell's centre is the mean energy of the middle 80% of its filled states, over all its element's atoms, and its marks are the means around their 10% and 90% points. Its count includes its share of the bonds, so a formally empty shell has one too.", "Energies are from the Fermi level, and states are counted down to −12 eV, or −17 for W 5d. A shell may have gaps between its marks, so its centre is a mean and needn't be a level. Weight in a distant band can pull a mark far out, and the centre too.", "Densities of states are of both spins, and are converged to about 5%, except beside narrow peaks and in dips. Those at the Fermi level are averaged over about 0.1 eV, so beside a steep edge they take in its tail.", "The rest of the states lies in shells that aren't named, such as most elements' outer s, or in no orbital, as between the atoms. Most metals' empty p shells aren't projected on, so their neighbours' counts and shares take in part of that weight.", "These states are calculated without spin–orbit coupling, which would split W 5d."], "values": {"filled_shells": {"W 5d": {"electrons_per_atom": 4.5, "centre_eV": -3.65, "lower_mark_eV": -5.4, "upper_mark_eV": -0.9}, "Pd 4d": {"electrons_per_atom": 9.3, "centre_eV": -2.74, "lower_mark_eV": -4.9, "upper_mark_eV": -0.6}, "Cu 3d": {"electrons_per_atom": 9.7, "centre_eV": -2.1, "lower_mark_eV": -3.7, "upper_mark_eV": -0.9}}, "states_at_the_fermi_level_per_eV_per_atom": 0.84, "mean_states_per_eV_per_atom_in_ranges_from_the_fermi_level": {"−1.5 to 0 eV": 1.59, "−0.3 to 0 eV": 1.2, "0 to 0.3 eV": 0.79, "0 to 1.5 eV": 0.54}, "shares_at_the_fermi_level_percent": {"Pd 4d": 81, "W 5d": 6, "Cu 3d": 1, "the rest": 12}, "states_at_the_fermi_level_per_eV_per_atom_of_its_element": {"W 5d": 0.77, "Pd 4d": 0.77, "Cu 3d": 0.2}}, "structure": {"cell": {"a": 5.543, "c": 7.671}, "sites": [["W", "1a", 0, 0, 0], ["Pd", "1b", 0, 0, 0.5], ["Pd", "1d", 0.5, 0.5, 0.5], ["Pd", "2e", 0, 0.5, 0.5], ["Pd", "2f", 0, 0.5, 0], ["Pd", "8r", 0.2482, 0.2482, 0.2404], ["Cu", "1c", 0.5, 0.5, 0]], "relaxed_in": "r²SCAN", "starting_structure": "a calculated one from the Alexandria database"}, "ground_state": {"method": "r²SCAN", "program": "our DFT code", "energy_above_hull_meV_per_atom": 17, "magnetic_order": "none"}, "notes_on_the_results": {"notes": ["Within 1.5 eV of the Fermi level the density of states, per eV and atom and averaged over about 0.1 eV, is highest (1.87) at −1.45 eV. Within 1.5 eV of the Fermi level it is lowest (0.34) at +0.70 eV."]}, "run_times": {"this_property": ["Our DFT code, r²SCAN single point with density of states (16 atoms, 245 k-points, 1,296-point k-mesh for the density of states): 49 s on 16 vCPUs (Intel Xeon)."]}}